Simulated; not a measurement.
{"formula": "CsHoCoSe3", "space_group": "Cmcm", "property": "lattice thermal conductivity", "of": {"temperature_K": 600}, "method": {"name": "the phonons' Boltzmann equation with three-phonon, four-phonon and isotope scattering but none by spins, and wave-like tunnelling between branches, on forces from r²SCAN+rVV10", "program": "Our DFT code, phono3py 4.13 and FourPhonon 1.3, with our own scripts for the force constants", "known_error": "In our test of r²SCAN near 300 K on 44 crystals that are bonded in three dimensions, it lay typically 13% above single crystals' measured values and 50% above polycrystals', and one in ten was off by a factor of 2. None of those was a metal or a magnet, or held hydrogen."}, "notes": ["The crystal is taken as perfectly ordered, and any mixing of its elements on one kind of site, as in a solid solution, would usually lower the conductivity, and greatly if their masses differ widely.", "The conductivity is a mean over directions, for the perfect lattice as it is at 0 K, whether or not that survives to this temperature.", "The force constants were fitted to the forces in 58 randomly displaced supercells, with Born charges found by perturbation theory in our DFT code with PBEsol+U, on the crystal as relaxed in that, with a U of 3.32 eV on Co.", "The strongest bonds set the cubic forces' share, which says little of a loosely held atom.", "The carriers' medians are weighted by the heat that each mode carries, and that of the free path needn't be the product of the other two. These medians follow whichever modes still carry the heat, so more scattering can raise them.", "The carriers' speed along a direction is only its part that way, and the figures that name no direction are of the mean.", "Branches are counted from the lowest at each wavevector.", "The phonons' mesh has 750 wavevectors, and a listed mode's share of the heat is that of all its equivalent wavevectors together. The modes nearest Γ also stand for the longer waves that the mesh misses, so their shares, and those of the lowest frequencies, depend on the mesh. The four-phonon rates are sampled at random, so the lifetime and share of a mode that is scattered mostly that way can be far off.", "Tunnelling between branches is in the conductivity, and is left out of the shares of the heat and of the medians.", "The 4f levels of Ho, which scatter phonons and hold heat in a real crystal, are left out.", "An element's sites are numbered in the order in which the structure lists them.", "The heat capacity and the diffusivity too are the vibrations' alone.", "Wavevectors q are in the reciprocal axes of the conventional cell. After ≡ comes the shortest equivalent one.", "Our tests of these vibrations against measurement had no crystal with a partly filled 4f shell in the core.", "The remaining notes are on the crystal's structure and ground state.", "Ho is calculated as trivalent, with its 4f electrons held in the core, so their moment and levels are left out. Its PAW file is pslibrary's, regenerated with an added f projector that was set by agreement with VASP.", "r²SCAN's large moments can open a gap in a chalcogenide or pnictide of Fe, Co or Ni that is really a metal, as FeSe is, though a real gap may also be over twice as wide.", "r²SCAN+rVV10 can choose the wrong magnetic order, or give one to a crystal that really has none."], "caution": "Some of these results are doubtful; see the notes after them.", "structure": {"cell": {"a": 4.074, "b": 15.809, "c": 10.758}, "sites": [["Cs", "4c", 0, 0.2598, 0.25], ["Ho", "4a", 0, 0, 0], ["Co", "4c", 0, 0.5356, 0.25], ["Se", "4c", 0, 0.9468, 0.25], ["Se", "8f", 0, 0.3824, 0.5618]], "relaxed_in": "r²SCAN+rVV10", "starting_structure": "a calculated one from the Materials Project"}, "values": {"conductivity_W_per_m_K": 0.81, "conductivity_by_axis_W_per_m_K": {"a": 1.3, "b": 0.38, "c": 0.7}, "isotopically_pure_conductivity_W_per_m_K": 0.81, "conductivity_in_100_nm_grains_W_per_m_K": 0.7, "conductivity_by_axis_within_one_100_nm_grain_W_per_m_K": {"a": 1.2, "b": 0.31, "c": 0.62}, "frequency_below_which_heat_is_carried_in_100_nm_grains_cm-1": {"50%": 45, "90%": 107}, "percent_of_heat_by_the_lowest_three_branches_in_100_nm_grains": 47, "lattice_thermal_diffusivity_mm2_per_s": 0.57, "isochoric_heat_capacity_MJ_per_m3_K": 1.42, "heat_carriers": {"median_free_path_nm": 6.8, "median_speed_km_per_s": 1.5, "median_lifetime_ps": 4.7, "percent_of_heat_capacity_that_carries_half_the_heat": 2.3}, "heat_carriers_along_the_best_direction": {"median_speed_km_per_s": 1.3, "median_lifetime_ps": 4.4, "percent_of_heat_capacity_that_carries_half_the_heat": 2.2}, "heat_carriers_along_the_worst_direction": {"median_speed_km_per_s": 1.1, "median_lifetime_ps": 8.9, "percent_of_heat_capacity_that_carries_half_the_heat": 0.24}, "frequency_below_which_heat_is_carried_cm-1": {"50%": 40, "90%": 102}, "percent_of_heat_by_frequency_cm-1": {"0 to 20": 22, "20 to 40": 28, "40 to 60": 23, "60 to 80": 10, "80 to 100": 7, "100 to 120": 4, "120 to 140": 1, "140 to 160": 2, "over 160": 4}, "percent_of_heat_by_branch": {"1": 13, "2": 18, "3": 22, "4": 9, "5": 6, "6": 2, "7 to 36": 30}, "modes_that_carry_the_most_heat": [{"branch": 3, "at": "q = (1/15, 0, 0)", "equivalent_wavevectors": 2, "frequency_cm-1": 19, "speed_km_per_s": 3.4, "lifetime_ps": 39, "percent_of_heat": 4.0}, {"branch": 3, "at": "q = (0, 1/5, 0)", "equivalent_wavevectors": 2, "frequency_cm-1": 11, "speed_km_per_s": 2.6, "lifetime_ps": 45, "percent_of_heat": 1.8}, {"branch": 2, "at": "q = (1/15, 0, 0)", "equivalent_wavevectors": 2, "frequency_cm-1": 11, "speed_km_per_s": 1.9, "lifetime_ps": 51, "percent_of_heat": 1.7}, {"branch": 2, "at": "q = (0, 0, 1/5)", "equivalent_wavevectors": 2, "frequency_cm-1": 12, "speed_km_per_s": 1.9, "lifetime_ps": 44, "percent_of_heat": 1.7}, {"branch": 3, "at": "q = (1/15, 1/5, 0)", "equivalent_wavevectors": 4, "frequency_cm-1": 22, "speed_km_per_s": 3.2, "lifetime_ps": 11, "percent_of_heat": 1.6}, {"branch": 2, "at": "q = (1/15, 0, 1/5)", "equivalent_wavevectors": 4, "frequency_cm-1": 19, "speed_km_per_s": 2.2, "lifetime_ps": 21, "percent_of_heat": 1.5}, {"branch": 2, "at": "q = (1/15, 1/5, 0)", "equivalent_wavevectors": 4, "frequency_cm-1": 12, "speed_km_per_s": 1.7, "lifetime_ps": 34, "percent_of_heat": 1.4}, {"branch": 2, "at": "q = (1/15, 1/5, 1/5)", "equivalent_wavevectors": 8, "frequency_cm-1": 20, "speed_km_per_s": 2.1, "lifetime_ps": 12, "percent_of_heat": 1.3}], "heat_capacity_weighted_anharmonic_linewidth_percent_of_frequency": 4.0, "cubic_forces_at_classical_thermal_displacements_percent_of_harmonic": 30, "four_phonon_percent_of_heat_carrying_phonons_scattering": 22, "tunnelling_percent_of_conductivity": 12}, "ground_state": {"method": "r²SCAN+rVV10", "program": "our DFT code", "energy_above_hull_meV_per_atom": 0, "magnetic_order_without_4f_moments": "antiferromagnetic"}, "notes_on_the_results": {"notes": ["The forces are those of the antiferromagnetic state that was calculated, at 0 K. Its spins then have less symmetry than the crystal, so the fit averages the force constants over their domains, and misses the harmonic forces by 0.2%. Heat that the spins carry is left out, and so is their scattering of phonons. That scattering would lower the lattice's part, above all where the spins are disordered. In our test at 300 K, MnF₂, MnO and MnTe, and NiO and Fe₂O₃ with a U, came out at 0.7 to 1.4 times their measured conductivities, but Cr₂O₃ at 3.4 times.", "The conductivity would be 31% higher without four-phonon scattering, and 2% lower in the relaxation-time approximation.", "Our own correction for the longest sound waves, which phono3py's mesh samples poorly, gives 9% of the conductivity.", "The grains' walls are taken to scatter every phonon. The conductivity in grains includes 0.10 W/(m K) of tunnelling, which was calculated again with the walls' scattering added to the modes' widths. The values by axis within one grain include tunnelling.", "Tunnelling isn't calculated again for the mean values without four-phonon scattering and with one isotope of each element, but is held at 0.10 W/(m K).", "By the fitted force constants, the lowest optical mode at Γ is 35 cm⁻¹, with 36% of its kinetic energy on Cs, 34% on Ho and 28% on Se (20% on Se2); and the lowest mode of the waves that double the cell, at the zone-boundary point q = (1, 0, 0) ≡ (0, 1, 0), is 21 cm⁻¹, moving the atoms mostly along c, with 46% of its kinetic energy on Se (27% on Se2 and 19% on Se1), 39% on Ho and 12% on Co. Under 40 cm⁻¹ the fit can be off by tens of cm⁻¹, and can hide a weak instability. A mode can be low because its atoms are heavy, so these shares needn't show which atom is held most loosely.", "A separate calculation of its harmonic spectrum, by frozen waves, found no imaginary mode at its own wavevectors."]}, "run_times": {"this_property": ["Drawing of randomly displaced supercells: 2 s on 4 vCPUs (AMD EPYC).", "Our DFT code, r²SCAN+rVV10 single point, 62 runs (spin-polarised): from 43 s (96 atoms, 2 k-points) to 4.6 min (120 atoms, 2×2×2 k-mesh) on 16 vCPUs, summing to 98 min.", "Our DFT code, PBEsol+U single point, 4 runs (24 atoms, spin-polarised): from 29 s (8 k-points, light settings) to 48 s (16 k-points) on 4 vCPUs (AMD EPYC), summing to 2.6 min.", "Our DFT code, PBEsol+U single point (24 atoms, 60 k-points, spin-polarised): 42 s on 16 vCPUs (AMD EPYC).", "Our DFT code, PBEsol+U search for the lowest filling of the orbitals, 2 runs (24 atoms, 4 k-points, spin-polarised, light settings): 20 to 80 s each on 4 vCPUs (AMD EPYC).", "Our DFT code, PBEsol+U relaxation (24 atoms, 16 k-points, spin-polarised, 5 steps): 87 s on 16 vCPUs (AMD EPYC).", "Our DFT code, PBEsol+U single point with band energies, 3 runs (24 atoms, 60 k-points, spin-polarised): from 40 s (bands at 10 k-points) to 87 s (bands at 53 k-points) on 16 vCPUs (AMD EPYC), summing to 3.5 min.", "Our DFT code, PBEsol+U DFPT permittivity and Born charges with their ground state (24 atoms, 45 k-points, 144-point k-mesh for the field's response in a reduced basis, spin-polarised): 15 min on 32 vCPUs (AMD EPYC).", "phono3py and FourPhonon, phonon Boltzmann transport with three-phonon scattering and randomly sampled four-phonon processes, after a fit of force constants to given forces (12 atoms, 750 three-phonon q-points): 5.2 min on 16 vCPUs (AMD EPYC).", "Together these used 37 vCPU-hours."]}}